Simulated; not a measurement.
{"formula": "C5H12CdCl3N", "space_group": "Cc", "property": "electronic permittivity and Born charges", "method": {"name": "HSE06 perturbation theory, with the ions held, on the structure from r²SCAN+rVV10", "program": "dft", "known_error": "In our tests of HSE06 on 19 crystals without moments, the electronic permittivity was typically 2% from the measured one, and at worst 35% too low, but no tested crystal was molecular or hydrogen-bonded."}, "notes": ["The indices and the reflectance, at normal incidence, hold well below the gap and above the vibrations, and the polarisability is by Clausius and Mossotti's relation. A single permittivity is a mean over directions, and the single index and the reflectance follow from the mean electronic permittivity. The principal indices are listed lowest first, and the birefringence is their spread.", "Tensors have x along a and y in the plane of a and b, and a Born tensor is that of the atom at its site's listed position, with a row for each direction of the field. An element's sites are numbered in the structure's order.", "The structure's stability wasn't tested in HSE06.", "The remaining notes are on the crystal's structure and ground state.", "The gap in r²SCAN+rVV10 is typically 20 to 30% too narrow, by our tests."], "caution": "The crystal's structure or ground state is in some doubt; see the notes after the results.", "values": {"electronic_permittivity": 2.73, "refractive_index": 1.65, "principal_refractive_indices": [1.633, 1.647, 1.678], "birefringence": 0.045, "reflectance_below_the_gap": 0.061, "electronic_polarisability_Å3_per_formula_unit": 20.1, "electronic_permittivity_tensor": [[2.73, 0, -0.03], [0, 2.67, 0], [-0.03, 0, 2.8]], "born_charges_e": [{"site": "N", "mean": -0.64, "tensor": [[-0.82, -0.07, 0.05], [0.02, -0.67, -0.02], [0.07, -0.06, -0.45]]}, {"site": "H1", "mean": 0.0, "tensor": [[0.08, -0.01, 0], [0.01, 0.04, -0.09], [0.03, -0.1, -0.13]]}, {"site": "H2", "mean": 0.47, "tensor": [[0.58, -0.01, -0.14], [-0.01, 0.22, 0.17], [-0.09, 0.08, 0.61]]}, {"site": "H3", "mean": 0.44, "tensor": [[0.8, -0.03, 0.11], [-0.08, 0.26, -0.02], [0.09, -0.02, 0.27]]}, {"site": "H4", "mean": 0.0, "tensor": [[-0.08, 0.06, 0.03], [0.06, 0.01, -0.04], [0.09, -0.05, 0.06]]}, {"site": "H5", "mean": -0.02, "tensor": [[-0.11, 0.08, -0.02], [0.08, 0, 0.03], [-0.05, 0.04, 0.06]]}, {"site": "H6", "mean": 0.0, "tensor": [[-0.11, -0.11, 0.02], [-0.16, 0.03, 0], [0, -0.01, 0.09]]}, {"site": "H7", "mean": 0.02, "tensor": [[-0.05, -0.1, -0.05], [-0.05, 0.04, -0.01], [-0.02, 0, 0.08]]}, {"site": "H8", "mean": 0.03, "tensor": [[0.01, -0.01, -0.06], [-0.01, 0.03, 0.05], [-0.06, 0.04, 0.06]]}, {"site": "H9", "mean": 0.04, "tensor": [[0.13, 0.05, 0.01], [0.03, -0.07, -0.03], [0, -0.05, 0.05]]}, {"site": "H10", "mean": 0.46, "tensor": [[0.61, -0.35, -0.07], [-0.29, 0.5, 0.1], [-0.06, 0.11, 0.28]]}, {"site": "H11", "mean": 0.01, "tensor": [[0.09, -0.02, -0.04], [-0.03, 0.04, -0.05], [-0.1, -0.04, -0.11]]}, {"site": "H12", "mean": 0.0, "tensor": [[-0.03, -0.07, 0], [-0.13, 0, 0.01], [-0.01, 0, 0.04]]}, {"site": "Cd", "mean": 2.23, "tensor": [[2.06, 0, -0.06], [0.02, 1.84, -0.08], [-0.09, -0.05, 2.8]]}, {"site": "C1", "mean": 0.01, "tensor": [[0.04, -0.05, 0.06], [-0.09, -0.03, 0.01], [0.04, -0.02, 0.01]]}, {"site": "C2", "mean": 0.05, "tensor": [[0.08, -0.07, 0], [-0.06, 0.05, 0.02], [0.02, 0, 0.02]]}, {"site": "C3", "mean": 0.06, "tensor": [[0.09, 0.02, -0.01], [-0.06, 0.04, 0.03], [0, 0.02, 0.03]]}, {"site": "C4", "mean": -0.01, "tensor": [[0.01, 0, 0.06], [-0.04, 0.02, 0.04], [0.01, -0.03, -0.05]]}, {"site": "C5", "mean": 0.4, "tensor": [[0.3, 0.21, -0.03], [0.26, 0.69, -0.02], [-0.04, -0.09, 0.22]]}, {"site": "Cl1", "mean": -1.2, "tensor": [[-1.44, 0.13, -0.02], [0.15, -0.86, 0.08], [0.01, 0.1, -1.3]]}, {"site": "Cl2", "mean": -1.2, "tensor": [[-1.29, 0.28, 0.12], [0.27, -0.9, -0.03], [0.13, -0.02, -1.42]]}, {"site": "Cl3", "mean": -1.15, "tensor": [[-0.98, 0.04, 0.06], [0.09, -1.29, 0.02], [0.03, 0.03, -1.19]]}]}, "structure": {"cell": {"a": 7.342, "b": 18.933, "c": 6.63, "beta": 94.51}, "sites": [["N", "4a", 0, 0.0873, 0.0084], ["H", "4a", 0.0281, 0.2566, 0.4326], ["H", "4a", 0.0224, 0.0749, 0.8616], ["H", "4a", 0.1267, 0.0885, 0.0869], ["H", "4a", 0.1496, 0.1931, 0.8883], ["H", "4a", 0.172, 0.1933, 0.3306], ["H", "4a", 0.1912, 0.2957, 0.0993], ["H", "4a", 0.2576, 0.2939, 0.746], ["H", "4a", 0.273, 0.3501, 0.4343], ["H", "4a", 0.3742, 0.3696, 0.8378], ["H", "4a", 0.4239, 0.453, 0.5634], ["H", "4a", 0.4531, 0.2599, 0.2988], ["H", "4a", 0.4552, 0.1899, 0.5999], ["Cd", "4a", 0.4639, -0.0003, 0.3587], ["C", "4a", 0.0218, 0.2159, 0.9333], ["C", "4a", 0.0478, 0.2248, 0.2987], ["C", "4a", 0.0603, 0.269, 0.1072], ["C", "4a", 0.3848, 0.3234, 0.7407], ["C", "4a", 0.4045, 0.3428, 0.5196], ["Cl", "4a", 0.2197, 0.4564, 0.1298], ["Cl", "4a", 0.2238, 0.0587, 0.5888], ["Cl", "4a", 0.4414, 0.1079, 0.1099]], "relaxed_in": "r²SCAN+rVV10", "starting_structure": "a measured one from the Crystallography Open Database"}, "ground_state": {"method": "r²SCAN+rVV10", "program": "dft", "energy_above_hull_meV_per_atom": 54, "magnetic_order": "none"}, "notes_on_the_results": {"notes": ["The remaining notes are on the crystal's structure and ground state.", "Its volume ends 7% smaller than in the measured structure from which it began. The calculation leaves out thermal and zero-point expansion.", "Learned potentials relaxed some other structures of this formula and put them higher, and DFT didn't calculate them, so one may still be lower."]}, "run_times": {"this_property": ["HSE06 single point (44 atoms, 6 k-points): 10 s on 16 vCPUs (AMD EPYC).", "HSE06 DFPT permittivity and Born charges with their ground state (44 atoms, 6 k-points, further k-points of its own for the field's response): 86 s on 16 vCPUs (AMD EPYC).", "Together these used 26 vCPU-minutes."]}}